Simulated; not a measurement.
{"formula": "Mg2P2O7", "space_group": "C2/m", "property": "effective masses", "method": {"name": "r²SCAN without spin–orbit coupling or phonons, as the bare bands' conductivity masses, averaged over each edge's carriers at 300 K", "program": "The DFT code and BoltzTraP2 26.3.1", "known_error": "In our tests against HSE06 with spin–orbit coupling, r²SCAN's mean masses were 8% off for the electrons of 12 semiconductors and 13% off for the holes of nine, which were mostly too light."}, "notes": ["A carrier's mass is the harmonic mean over directions.", "The distance to the next band is the least at one k-point, among the states within 0.1 eV of the edge.", "Coordinates of k are in the reciprocal axes of the conventional cell.", "The remaining notes are on the crystal's structure and ground state.", "The gap in r²SCAN is typically 20 to 30% too narrow, by our tests."], "values": {"electron_mass_mₑ": 0.48, "electron_masses_by_direction_mₑ": {"along a": 0.46, "along b": 0.47, "normal to the ab plane": 0.51}, "electron_density_of_states_mass_mₑ": 0.47, "effective_density_of_conduction_states_at_300_K_per_cm3": 8.2e+18, "conduction_bottom_at": "Γ", "distance_to_the_next_conduction_band_eV": 3.29, "hole_mass_mₑ": 2.6, "hole_masses_by_direction_mₑ": {"at 4° from the normal to the ab plane": 1.7, "along b": 2.1, "at 4° from a": 11}, "hole_density_of_states_mass_mₑ": 3.1, "effective_density_of_valence_states_at_300_K_per_cm3": 1.4e+20, "valence_top_at": "zone-boundary point k = (0, 0, 0.5)", "distance_to_the_next_valence_band_eV": 0.18}, "structure": {"cell": {"a": 6.462, "b": 8.288, "c": 4.507, "beta": 103.67}, "sites": [["Mg", "4g", 0, 0.3121, 0], ["P", "4i", 0.2198, 0, 0.4065], ["O", "2c", 0, 0, 0.5], ["O", "4i", 0.3812, 0, 0.7131], ["O", "8j", 0.2264, 0.1524, 0.2203]], "relaxed_in": "r²SCAN", "starting_structure": "a calculated one from the Materials Project"}, "ground_state": {"method": "r²SCAN", "program": "dft", "energy_above_hull_meV_per_atom": 0, "magnetic_order": "none"}, "run_times": {"this_property": ["r²SCAN single point with band energies (11 atoms, 80 k-points, bands at 144 k-points): 15 s on 4 vCPUs (Intel Xeon).", "r²SCAN single point with band energies, 4 runs (11 atoms, 80 k-points): from 4 s (bands at 207 k-points) to 7 s (bands at 320 k-points) on 16 vCPUs, summing to 23 s.", "BoltzTraP2, band interpolation and Boltzmann transport (11 atoms, 4 bands, 610 irreducible k-points): 10 s on 4 vCPUs (Intel Xeon).", "Together these used 7.8 vCPU-minutes."]}}